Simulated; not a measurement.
{"formula": "Rb2ZrMo3O12", "space_group": "C2/c", "property": "band gap", "method": {"name": "HSE06, without phonons or spin–orbit coupling, but for the values that name the coupling", "program": "dft"}, "notes": ["Coordinates of k are in the reciprocal axes of the conventional cell."], "structure": {"cell": {"a": 18.729, "b": 6.856, "c": 10.695, "beta": 105.46}, "sites": [["Rb", "8f", 0.166, 0.4519, 0.0571], ["Zr", "4a", 0, 0, 0], ["Mo", "4e", 0, 0.6083, 0.25], ["Mo", "8f", 0.1368, 0.1038, 0.3271], ["O", "8f", 0.0202, 0.2435, 0.8955], ["O", "8f", 0.0759, 0.4639, 0.2538], ["O", "8f", 0.078, 0.1592, 0.4342], ["O", "8f", 0.0858, 0.0824, 0.1568], ["O", "8f", 0.1754, 0.1215, 0.8746], ["O", "8f", 0.211, 0.2607, 0.3475]], "relaxed_in": "r²SCAN", "starting_structure": "a calculated one from the Materials Cloud three-dimensional crystals database, as copied in the data set Massive Atomic Diversity"}, "values": {"band_gap_eV": 5.07, "gap_type": "direct", "valence_top_at": "zone-boundary point k = (1, 0, 0)", "conduction_bottom_at": "zone-boundary point k = (1, 0, 0)", "least_direct_gap_eV": 5.07, "band_gap_with_spin_orbit_eV": 5.06}, "ground_state": {"method": "r²SCAN", "program": "dft", "energy_above_hull_meV_per_atom": 4, "band_gap_eV": 4.02, "magnetic_order": "none"}, "notes_on_the_results": {"notes": ["The conduction bands are as low at Γ, to within 0.01 eV.", "The gap with spin–orbit coupling is HSE06's, less the 0.01 eV that the coupling takes from the gap in r²SCAN on this structure."], "on_the_method": {"known_error": "In our tests on 35 oxides of early transition metals to which it gave over 4 eV, HSE06's gap was always wider than the measured one, mostly an edge of absorption, by 1.0 eV on average."}}, "run_times": {"this_property": ["HSE06 single point with band energies (36 atoms, 9 k-points, bands at 6 k-points): 39 s on 16 vCPUs (AMD EPYC).", "r²SCAN+SOC single point with band energies (36 atoms, 16 k-points, with a search for the band edges over many further k-points): 34 s on 16 vCPUs (AMD EPYC).", "Together these used 19 vCPU-minutes.", "Of these, the runs added for a study of the band edges with spin–orbit coupling (methods run: r²SCAN+SOC) used 9.1 vCPU-minutes.", "A calculation may also rest on runs that weren't added for it."]}}